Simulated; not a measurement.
{"material": "amorphous Zn₇₉Mg₂₁ oxide", "family": "amorphous oxide semiconductors", "design": {"base": "Zn", "second": "Mg", "second_percent": 21, "third": null, "third_percent": 0, "fourth": null, "fourth_percent": 0}, "nominal_atomic_percent": {"Mg": 10.5, "O": 50.0, "Zn": 39.5}, "method": "One cell of this glass, which learned potentials quenched from the melt and DFT then relaxed. One cell's values scatter about the glass's. Springs kept the hot anions from pairing. So fast a quench leaves more disorder than a real glass has, and the composition may really crystallise or unmix. VASP then calculated the cells in r²SCAN+rVV10 at one k-point, without spin. A cell counts as relaxed if no force is over 0.15 eV/Å. A learned potential proposes how the ions follow a strain or a field, and directions in which it slides are pinned. That can leave one cell's modulus a fifth too high. The moduli are Voigt's averages, an upper bound. Neighbours are counted within 1.32 times the cation's usual distance to its three nearest anions, and their means are over the cations. The mean bond length averages each kind of bond's median. The formation energy is from the elements' crystals and molecules, whose runs had their own cutoff and k-meshes, with no correction. The electrons' responses are plain r²SCAN's. ε∞ is from our DFT code, by perturbation theory on a 3×3×3 mesh, with the cells as VASP had relaxed them. The ions' part of κ is VASP's, with Born charges from a finite field at one k-point. The spectrum is VASP's, of independent electrons on a 3×3×3 mesh, with the empty bands raised by HSE06's shift. Tauc's line is fitted where α is 30,000 to 200,000 per cm, and no gap is given where it ends well below the cells' lowest transitions. The index is at 633 nm, from our DFT code's ε∞, with that spectrum's dispersion.", "check_against_measurements": {"summary": "Against measurements on dense films and bulk glasses of oxides and oxynitrides, this method's mean error, and its root-mean-square error in a change, were: density 1% low and 5% (45 cases); Young's modulus 18% low and 21% (29 cases); index 1% high and 3% (34 cases); dielectric constant κ 3% low and 37% (76 cases); Tauc gap 13% low and 23% (31 cases, and 1 with no value). Over amorphous materials of all sorts, they were 1% high and 2% for 50 bond lengths, and 1% high and 13% for 53 coordination numbers. No formation energy or thermal conductivity was compared. Those cases had ε∞ from VASP's finite field at one k-point, so the index and κ with our DFT code's ε∞ haven't been compared with measurements.", "properties": {"density": {"bar": "met", "least_change_taken_as_resolved": "12%"}, "Young's modulus": {"bar": "missed, with an error in a change of 21% (23% among films), against a bar of 11% and 64% for predicting no change", "least_change_taken_as_resolved": "26%"}, "refractive index": {"bar": "missed, with an error in a change of 4.1% among films, against a bar of 3.5% and 19% for predicting no change", "least_change_taken_as_resolved": "7%"}, "dielectric constant κ": {"bar": "missed, with an error in a change of 37% (45% among films), against a bar of 15% and 90% for predicting no change", "least_change_taken_as_resolved": "57%"}, "mean bond length": {"bar": "missed, with an error in a change of 2.7% among films, against a bar of 2% and 22% for predicting no change", "least_change_taken_as_resolved": "4%"}, "mean coordination number": {"bar": "missed, with an error in a change of 13% (15% among films), against a bar of 10% and 69% for predicting no change", "least_change_taken_as_resolved": "17%"}}}, "atoms_in_the_cell": {"Mg": 10, "O": 49, "Zn": 39}, "density_g_per_cm3": 4.983, "youngs_modulus_gpa": 97.029, "mean_coordination": 4.102, "mean_bond_length_angstrom": 1.977, "formation_energy_ev_per_atom": -1.781, "static_dielectric_constant": 10.897, "refractive_index": 2.048, "bulk_modulus_gpa": 101.061, "shear_modulus_gpa": 36.205, "electronic_dielectric_constant": 3.95, "hse06_gap_between_levels_at_gamma_ev": 2.678, "failures": [], "structure_from_the_learned_potential": {"cubic_cell_side_angstrom": 10.641, "positions_angstrom": {"Mg": [[3.969, 9.249, 5.785], [0.679, 2.268, 3.071], [6.805, 2.281, 9.168], [1.539, 8.697, 7.009], [10.468, 7.949, 9.421], [3.576, 3.839, 4.547], [1.343, 3.212, 0.154], [4.339, 7.18, 3.412], [3.287, 4.85, 1.741], [3.41, 7.921, 9.107]], "O": [[6.087, 1.866, 0.355], [6.935, 5.585, 7.118], [7.789, 4.229, 1.467], [5.104, 3.533, 8.935], [8.287, 0.838, 8.73], [1.679, 4.044, 8.91], [2.163, 9.961, 5.298], [1.591, 7.356, 8.731], [7.198, 2.811, 6.12], [9.563, 2.26, 3.898], [0.642, 1.635, 9.88], [4.958, 2.909, 3.443], [7.268, 5.062, 4.139], [8.222, 0.012, 5.815], [1.873, 6.88, 6.004], [7.152, 8.662, 7.731], [1.964, 5.919, 0.847], [5.701, 0.831, 8.207], [4.042, 0.063, 2.539], [3.258, 5.487, 3.576], [5.126, 5.021, 1.211], [0.219, 3.608, 1.689], [3.071, 3.008, 1.023], [4.108, 4.412, 6.315], [9.084, 1.199, 1.017], [8.049, 7.643, 5.16], [10.04, 6.218, 10.615], [9.83, 4.662, 6.099], [6.221, 7.457, 2.585], [0.042, 1.64, 6.615], [5.457, 10.419, 5.36], [10.366, 9.173, 7.682], [3.39, 0.477, 10.137], [3.988, 8.211, 0.32], [9.633, 6.565, 7.996], [4.478, 6.441, 8.452], [8.743, 9.711, 2.71], [7.098, 1.425, 3.106], [6.84, 6.46, 10.145], [8.39, 3.626, 9.224], [1.214, 0.534, 2.193], [2.603, 8.083, 3.008], [2.805, 1.802, 7.344], [10.486, 6.322, 3.438], [0.66, 9.077, 0.333], [3.389, 9.202, 7.639], [2.255, 2.415, 4.192], [4.847, 7.462, 5.34], [6.436, 9.691, 0.27]], "Zn": [[1.657, 6.627, 4.031], [8.395, 5.221, 10.457], [3.715, 6.339, 6.602], [9.373, 1.931, 9.886], [3.291, 1.852, 2.552], [1.028, 2.272, 8.122], [5.882, 3.986, 7.02], [7.3, 0.489, 1.283], [3.821, 0.354, 8.178], [5.972, 7.804, 0.616], [8.939, 8.029, 6.956], [6.901, 10.098, 9.047], [6.376, 7.027, 8.313], [0.097, 5.593, 1.686], [7.871, 8.213, 3.299], [1.584, 0.161, 0.1], [8.661, 4.864, 7.734], [6.881, 9.166, 5.826], [6.741, 5.613, 2.288], [5.208, 5.26, 9.925], [4.276, 2.209, 10.328], [9.393, 2.805, 5.751], [5.95, 3.232, 1.663], [8.637, 0.526, 4.007], [6.62, 1.007, 6.527], [1.868, 1.193, 5.701], [10.182, 10.211, 1.558], [3.337, 3.623, 7.926], [2.236, 9.943, 3.338], [9.507, 0.212, 7.329], [4.503, 10.08, 0.73], [1.196, 5.751, 9.686], [2.139, 7.869, 1.1], [6.812, 3.134, 4.222], [9.016, 2.891, 2.035], [5.435, 0.699, 3.69], [9.137, 5.601, 4.522], [6.49, 6.367, 5.395], [0.483, 5.977, 6.918]]}}, "structure_relaxed_by_dft": {"cubic_cell_side_angstrom": 10.603, "positions_angstrom": {"Mg": [[3.928, 9.223, 5.746], [0.667, 2.268, 3.057], [6.789, 2.27, 9.137], [1.522, 8.684, 6.962], [10.411, 7.927, 9.38], [3.567, 3.816, 4.53], [1.336, 3.194, 0.135], [4.322, 7.16, 3.396], [3.275, 4.832, 1.733], [3.384, 7.892, 9.07]], "O": [[6.075, 1.852, 0.354], [6.915, 5.548, 7.093], [7.752, 4.209, 1.459], [5.095, 3.518, 8.894], [8.252, 0.834, 8.702], [1.654, 4.04, 8.875], [2.116, 9.917, 5.284], [1.566, 7.311, 8.674], [7.209, 2.783, 6.102], [9.528, 2.257, 3.889], [0.644, 1.619, 9.831], [4.95, 2.881, 3.438], [7.253, 5.024, 4.129], [8.192, 10.549, 5.791], [1.873, 6.875, 5.98], [7.105, 8.642, 7.682], [1.948, 5.899, 0.866], [5.683, 0.838, 8.187], [4.034, 0.048, 2.535], [3.253, 5.468, 3.566], [5.109, 5.016, 1.213], [0.216, 3.596, 1.669], [3.064, 3.001, 0.996], [4.102, 4.405, 6.284], [9.056, 1.186, 1.02], [8.027, 7.589, 5.145], [9.99, 6.225, 10.589], [9.852, 4.66, 6.095], [6.207, 7.439, 2.596], [0.031, 1.632, 6.575], [5.407, 10.401, 5.36], [10.339, 9.153, 7.663], [3.39, 0.465, 10.083], [3.961, 8.182, 0.313], [9.567, 6.57, 7.977], [4.461, 6.421, 8.427], [8.766, 9.649, 2.718], [7.089, 1.388, 3.109], [6.821, 6.435, 10.107], [8.364, 3.607, 9.183], [1.219, 0.548, 2.169], [2.594, 8.061, 3.003], [2.791, 1.816, 7.305], [10.421, 6.344, 3.431], [0.659, 9.038, 0.314], [3.369, 9.163, 7.601], [2.243, 2.408, 4.164], [4.848, 7.463, 5.314], [6.429, 9.633, 0.279]], "Zn": [[1.64, 6.614, 4.025], [8.365, 5.199, 10.416], [3.7, 6.325, 6.583], [9.345, 1.924, 9.857], [3.248, 1.82, 2.511], [1.009, 2.278, 8.073], [5.871, 3.947, 6.985], [7.274, 0.472, 1.294], [3.811, 0.358, 8.118], [5.93, 7.755, 0.62], [8.907, 8.041, 6.913], [6.875, 10.052, 9.023], [6.364, 7.001, 8.275], [0.082, 5.585, 1.7], [7.892, 8.149, 3.28], [1.595, 0.154, 0.082], [8.65, 4.852, 7.706], [6.793, 9.095, 5.768], [6.724, 5.597, 2.29], [5.191, 5.235, 9.887], [4.27, 2.193, 10.263], [9.349, 2.82, 5.741], [5.915, 3.219, 1.657], [8.643, 0.499, 4.008], [6.627, 0.974, 6.519], [1.846, 1.196, 5.671], [10.147, 10.164, 1.525], [3.319, 3.636, 7.895], [2.206, 9.911, 3.325], [9.471, 0.218, 7.3], [4.499, 10.046, 0.729], [1.17, 5.733, 9.684], [2.119, 7.849, 1.106], [6.835, 3.1, 4.195], [8.971, 2.882, 2.039], [5.392, 0.744, 3.703], [9.103, 5.626, 4.564], [6.452, 6.315, 5.378], [0.51, 5.981, 6.966]]}}, "run_times": ["r²SCAN response to a field in our DFT code, 4 runs (98 to 102 atoms): 25 to 31 s each on one H100."]}